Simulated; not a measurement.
{"formula": "C12H15NO5S", "space_group": "P2_1", "property": "spin–orbit splittings at the band edges", "method": {"name": "r²SCAN with spin–orbit coupling", "program": "dft", "known_error": "In our tests on 11 semiconductors with no atom heavier than tellurium, r²SCAN's split-off energies were typically 5% under the measured ones (in Carrier and Wei, arXiv:cond-mat/0403409), while its gaps are usually too narrow, and its spin splittings have had only one test against measurement (Sakano et al., arXiv:1205.3005)."}, "notes": ["The bands, and so the gap, were made self-consistent with spin–orbit coupling, with no atom moved.", "Coordinates of k are in the reciprocal axes of the conventional cell.", "The remaining notes are on the crystal's structure and ground state.", "In a crystal of molecules, the gap in r²SCAN+rVV10 was typically 35 to 45% narrower than by G₀W₀ in our tests."], "values": {"r²SCAN_gap_without_the_coupling_eV": 4.63, "r²SCAN_gap_with_the_coupling_eV": 4.63, "valence_top_at": "zone-boundary point k = (0, 0, 0.5)", "conduction_bottom_at": "zone-boundary point k = (0, 0, 0.5)", "valence_spin_splitting_meV": 0, "valence_spin_splitting_coefficient_α_eV_Å": "under 0.05", "conduction_spin_splitting_meV": 0, "conduction_spin_splitting_coefficient_α_eV_Å": "under 0.05"}, "structure": {"cell": {"a": 8.665, "b": 5.829, "c": 12.442, "beta": 101.76}, "sites": [["C", "2a", 0.055, 0, 0.3795], ["C", "2a", 0.0627, 0.9582, 0.8982], ["C", "2a", 0.0833, 0.6087, 0.8107], ["C", "2a", 0.1007, 0.5585, 0.6932], ["C", "2a", 0.1215, 0.7828, 0.3754], ["C", "2a", 0.1377, 0.163, 0.4508], ["C", "2a", 0.241, 0.6736, 0.8877], ["C", "2a", 0.2665, 0.7296, 0.4417], ["C", "2a", 0.2825, 0.11, 0.5176], ["C", "2a", 0.2911, 0.4963, 0.9759], ["C", "2a", 0.3472, 0.8925, 0.5137], ["C", "2a", 0.3493, 0.873, 0.1791], ["H", "2a", 0.0318, 0.4594, 0.8436], ["H", "2a", 0.0582, 0.6539, 0.3204], ["H", "2a", 0.0862, 0.3313, 0.4554], ["H", "2a", 0.1281, 0.3206, 0.2051], ["H", "2a", 0.1531, 0.7081, 0.6612], ["H", "2a", 0.1827, 0.4144, 0.6966], ["H", "2a", 0.2011, 0.4753, 0.0245], ["H", "2a", 0.2245, 0.849, 0.1441], ["H", "2a", 0.3162, 0.5601, 0.4373], ["H", "2a", 0.3133, 0.3319, 0.9401], ["H", "2a", 0.3439, 0.2371, 0.5741], ["H", "2a", 0.3336, 0.7051, 0.8414], ["H", "2a", 0.3676, 0.919, 0.2657], ["H", "2a", 0.401, 0.9998, 0.1328], ["H", "2a", 0.4583, 0.8489, 0.5674], ["O", "2a", 0.01, 0.1324, 0.9314], ["O", "2a", 0.2124, 0.8884, 0.9377], ["O", "2a", 0.3603, 0.43, 0.2146], ["O", "2a", 0.3891, 0.1364, 0.7815], ["O", "2a", 0.4395, 0.5688, 0.046], ["N", "2a", 0.0095, 0.3127, 0.1804], ["S", "2a", 0.4461, 0.6098, 0.1728]], "relaxed_in": "r²SCAN+rVV10", "starting_structure": "a measured one from the Crystallography Open Database"}, "ground_state": {"method": "r²SCAN+rVV10", "program": "dft", "energy_above_hull_meV_per_atom": 196, "magnetic_order": "none"}, "notes_on_the_results": {"notes": ["Without the coupling, neither edge is a threefold level that lies clear of the other bands, so no split-off energy is given.", "Spins at the valence edge: the band's two branches lie within 1 meV of each other. Near the zone-boundary point k = (0, 0, 0.5) they have no splitting that is linear in k, or one with a coefficient under 0.05 eV Å.", "Spins at the conduction edge: the band's two branches lie within 1 meV of each other. Near the zone-boundary point k = (0, 0, 0.5) they have no splitting that is linear in k, or one with a coefficient under 0.05 eV Å."]}, "run_times": {"this_property": ["r²SCAN single point, 2 runs (68 atoms): 12 s (18 k-points) and 21 s (72 k-points) on 16 vCPUs.", "r²SCAN single point with band energies, 2 runs (68 atoms, 18 k-points): 50 s (bands at 23 k-points) and 96 s (bands at 88 k-points) on 16 vCPUs (Intel Xeon).", "r²SCAN+SOC single point with band energies (68 atoms, 18 k-points, with a search for the band edges over many further k-points): 3.0 min on 16 vCPUs (Intel Xeon).", "Together these used 96 vCPU-minutes."]}}